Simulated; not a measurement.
{"formula": "La5Bi3", "space_group": "P6_3/mcm", "property": "magnetic ground state among collinear orders", "method": {"name": "r²SCAN+rVV10", "program": "dft", "known_error": "On metals with no moment on V to Ni or in an f shell in our tests, it told rightly whether a magnet has a net moment or is an antiferromagnet in 4 of 7, gave moments to 7 of 18 that have no magnetic order, and made weak magnets' moments several times too large. Its competing phases and elements may have used one too. Put on one zero, their energies agreed within 0.13 meV per atom in nine of ten, but about one magnetic run in fifty ended in another state."}, "notes": ["The moments are spins alone, and a site's is that within a sphere whose radius is about 0.4 of its atom's shortest bond.", "A label such as La1 counts that element's sites, in the structure's order.", "The values with spin–orbit coupling rest on a further run, with no atom moved and the spins started along c. All the others leave it out."], "caution": "Some of these results are doubtful; see the notes after them.", "structure": {"cell": {"a": 9.688, "c": 6.7}, "sites": [["La", "4d", "1/3", "2/3", 0], ["La", "6g", 0.2522, 0, 0.25], ["Bi", "6g", 0.6156, 0, 0.25]], "relaxed_in": "r²SCAN+rVV10", "starting_structure": "a calculated one from the Materials Project"}, "values": {"magnetic_order": "ferromagnetic", "kind_of_order_is_decided_in_this_method": false, "net_moment_μB_per_formula_unit": 1.64, "magnetisation_T": 0.07, "site_moments_μB": {"La1": 0.3, "La2": 0.09}, "spin_polarisation_at_fermi_level_percent": -17, "with_spin_orbit": {"sizes_of_spin_moments_μB": {"La": {"from": 0.1, "to": 0.29}}, "net_spin_moment_μB_per_formula_unit": 1.69}, "without_it_on_the_same_k_points": {"sizes_of_spin_moments_μB": {"La": {"from": 0.1, "to": 0.29}}, "net_spin_moment_μB_per_formula_unit": 1.66}, "list_of_orders": [{"order": "spins opposed in 1/3 of the La1–La1 pairs at 5.59 Å", "energy_meV_per_magnetic_atom": -0.2}, {"order": "parallel spins", "energy_meV_per_magnetic_atom": 0}, {"order": "spins opposed in 2/3 of the La1–La1 pairs at 5.59 Å (0.2 μB on La)", "energy_meV_per_magnetic_atom": 4.4}, {"order": "spins opposed in all of the La1–La1 pairs at 5.59 Å (0.2 μB on La)", "energy_meV_per_magnetic_atom": 5.4}]}, "ground_state": {"method": "r²SCAN+rVV10", "program": "dft", "energy_above_hull_meV_per_atom": 12}, "notes_on_the_results": {"notes": ["By their coarse meshes of k-points, the list's energies can be several meV off.", "The polarisation is averaged over about 0.1 eV, and is negative since it favours the minority spin.", "Learned potentials relaxed some other structures of this formula and put them higher, and DFT didn't calculate them, so one may still be lower.", "The magnetic order is undecided, since the lowest states are too close to rank with confidence. One of them has opposed spins and no net moment, and the values are for another. DFT often gives a metal weak moments that the real one lacks, so this one's may not be real.", "This is the lowest state found from 14 collinear starts. The list's distances and energies, per magnetic atom, are from rougher runs with fewer k-points, on the structure relaxed from parallel spins. With the full k-points, and relaxed only where that promised a gain, the best other state lies 0.8 meV per magnetic atom higher. The list leaves out the state without moments, which lies at +17.4. The atoms that count as magnetic here are 2/5 of the La."]}}